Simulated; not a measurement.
{"formula": "Ba4O3F2", "space_group": "C2/m", "property": "electronic permittivity and Born charges", "method": {"name": "HSE06 perturbation theory, with the ions held, on the structure from r²SCAN", "program": "dft", "known_error": "In our tests of HSE06 on 19 crystals without moments, the electronic permittivity was typically 2% from the measured one, and at worst 35% too low."}, "notes": ["The indices and the reflectance, at normal incidence, hold well below the gap and above the vibrations, and the polarisability is by Clausius and Mossotti's relation. A single permittivity is a mean over directions, and the single index and the reflectance follow from the mean electronic permittivity. The principal indices are listed lowest first, and the birefringence is their spread.", "Tensors have x along a and y in the plane of a and b, and a Born tensor is that of the atom at its site's listed position, with a row for each direction of the field. An element's sites are numbered in the structure's order.", "The structure's stability wasn't tested in HSE06.", "The remaining notes are on the crystal's structure and ground state.", "The gap in r²SCAN is typically 20 to 30% too narrow, by our tests."], "values": {"electronic_permittivity": 2.88, "refractive_index": 1.7, "principal_refractive_indices": [1.639, 1.712, 1.735], "birefringence": 0.096, "reflectance_below_the_gap": 0.067, "electronic_polarisability_Å3_per_formula_unit": 19.4, "electronic_permittivity_tensor": [[2.92, 0, -0.05], [0, 3.01, 0], [-0.05, 0, 2.7]], "born_charges_e": [{"site": "Ba1", "mean": 2.55, "tensor": [[2.23, 0, -0.27], [0, 2.77, 0], [-0.36, 0, 2.66]]}, {"site": "Ba2", "mean": 2.45, "tensor": [[2.8, 0, 0.1], [0, 2.56, 0], [0.13, 0, 1.98]]}, {"site": "O1", "mean": -2.38, "tensor": [[-2.72, 0, -0.03], [0, -2.55, 0], [-0.17, 0, -1.86]]}, {"site": "O2", "mean": -2.37, "tensor": [[-2.45, 0, 0.24], [0, -2.84, 0], [0.28, 0, -1.81]]}, {"site": "F", "mean": -1.44, "tensor": [[-1.22, 0, -0.05], [0, -1.21, 0], [0.04, 0, -1.89]]}]}, "structure": {"cell": {"a": 13.149, "b": 3.882, "c": 9.948, "beta": 123.81}, "sites": [["Ba", "4i", 0.2326, 0, 0.2945], ["Ba", "4i", 0.4108, 0, 0.1117], ["O", "2a", 0, 0, 0], ["O", "4i", 0.2096, 0, 0.8254], ["F", "4i", 0.3627, 0, 0.6178]], "relaxed_in": "r²SCAN", "starting_structure": "a calculated one from the Alexandria database"}, "ground_state": {"method": "r²SCAN", "program": "dft", "energy_above_hull_meV_per_atom": 60, "magnetic_order": "none"}, "run_times": {"this_property": ["HSE06 single point (9 atoms, 24 k-points): 9 s on 16 vCPUs (Intel Xeon).", "HSE06 DFPT permittivity and Born charges with their ground state (9 atoms, 24 k-points, further k-points of its own for the field's response): 55 s on 16 vCPUs (Intel Xeon).", "Together these used 17 vCPU-minutes."]}}